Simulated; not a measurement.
{"formula": "Ba8Ag3Au2", "space_group": "Cmmm", "property": "Bader charges", "method": {"name": "r²SCAN, with Bader's analysis of the density", "program": "our DFT code", "known_error": "In our tests on over 100 crystals, our DFT code's and VASP's mean charges of an element differed by 0.01 e in the median, and by about 0.3 e at most, in perchlorates, where our DFT code's match a calculation with all the electrons."}, "notes": ["Sites are numbered by element in the order of the structure's list, and are given only where an element's atoms differ by 0.05 e or more.", "A Bader charge is not an oxidation state: in a salt it's usually smaller, and in an alloy it also counts how the atoms share the space.", "Our own script averages the atoms' charges, and gives any maximum of the density on a bond between two like atoms of a non-metal or metalloid to those atoms.", "The values leave out spin–orbit coupling."], "caution": "Some of these results are doubtful; see the notes after them.", "structure": {"cell": {"a": 11.433, "b": 16.049, "c": 5.685}, "sites": [["Ba", "4i", 0, 0.1287, 0], ["Ba", "4i", 0, 0.3739, 0], ["Ba", "8q", 0.2464, 0.3723, 0.5], ["Ag", "2c", 0.5, 0, 0.5], ["Ag", "4g", 0.2496, 0, 0], ["Au", "4j", 0, 0.2471, 0.5]], "relaxed_in": "r²SCAN", "starting_structure": "a calculated one from the Alexandria database"}, "values": {"mean_charges_e": null}, "ground_state": {"method": "r²SCAN", "program": "our DFT code", "energy_above_hull_meV_per_atom": 48, "magnetic_order": "ferromagnetic", "kind_of_order_is_decided_in_this_method": false}, "notes_on_the_results": {"notes": ["A run for this analysis departs from the ground state's: a moment differs by 0.48 μB. So one of the two isn't converged, or they are in different states. For that reason its figures, which follow, don't count as the crystal's values.", "Bader charges, in e, as each element's mean: Ba +1.01, Ag −1.44 and Au −1.87.", "Where an element's atoms differ, their charges by site are: Ag1 −1.19 and Ag2 −1.57.", "The atoms' regions have mean volumes, in Å³, of: Ba 35.7, Ag 44.5 and Au 51.3.", "The remaining notes are on the crystal's structure and ground state.", "The magnetic order is undecided, since no order with opposed spins was tried. DFT often gives a metal weak moments that the real one lacks, so this one's may not be real."]}, "run_times": {"this_property": ["Our DFT code, r²SCAN single point with Bader charges, 2 runs (13 atoms, 180 k-points, spin-polarised): 77 s to 3.1 min each on 16 vCPUs."]}}